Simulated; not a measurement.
{"material": "amorphous SiO₂/largely crystalline HfO₂ with an oxide layer of 50% Nd and 50% Sc, at 3.6×10¹⁴ cations/cm²", "family": "thinner and thicker dipole layers between amorphous silica and largely crystalline hafnia", "design": {"dopant": "Sc", "codopant": "Nd", "share": 50, "cations": 4}, "added_cations_1e14_per_cm2": {"Nd": 1.81, "Sc": 1.81}, "method": "Learned potentials made this structure. NEP89 quenched the two films, and PET-MAD relaxed them, and then, with every mass set to 25 u, melted the middle of the stack at 5000 K, held it at 3200 K for 4.5 ps, cooled it to 1400 K in 9 ps and then to 100 K, and relaxed it. r²SCAN in our DFT code at 500 eV (PAW, Γ point, dipole correction) then relaxed it for up to 12 steps, towards 0.12 eV/Å. Atoms tagged 0 stayed where the potentials put them, and those tagged 2 moved as one body. The undoped stacks' and crystalline oxides' values were calculated beforehand in our DFT code, with the same PAW files. A threshold shift is the vacuum step of a blank, which is the same stack with a layer of HfO₂, less this stack's. The learned potential is poor for open 4f shells, so it melted La in place of Nd, and only the DFT relaxation tells the two apart. There Nd is trivalent, with its 4f electrons held in the core, so their levels are left out of the gap. The blank's layer has as many cations as this one. What HSE06 adds to the blank is taken from a blank with eight. No cell was tested for whether bonds still join the silica to the hafnia.", "check_against_measurements": "At this dose the method failed its check. With La, Al and Y, mean shifts from the blank were 0.165 V off, where predicting no shift gives 0.166, though the three came out in the measured order. From the stack with no layer, which wasn't the check's zero, they were 0.05 V off. The measured values were interpolated or scaled from other doses, and the other elements and quantities are unchecked at this one. No measured shift was compared for Nd. Measured with Sc alone, in other stacks: −0.05 V for a whole film of its oxide, with fixed charge taken out (Adachi et al., ECS Transactions 11(4), 157, 2007).", "limits": "There is no silicon channel, gate metal or fixed charge, and the layer was put at the interface by hand. The potentials have no explicit long-range electrostatics. PET-MAD's energies favour large dipoles more than r²SCAN's do, so it probably exaggerates differences between layers. The slab's free faces can set its gap. The melt's height is fixed by an assumed volume for each oxide, which the added thickness mostly repeats.", "note": "This is one small glass. Its step scatters from glass to glass by 0.6 to 1.2 V, depending on the layer, so only the mean of many is a prediction. A state's shares are as our DFT code divides it among the atoms, and another division would give other shares.", "caution": "Some of these results are doubtful; see the notes after them.", "zero_of_the_shifts": "The blank only adds HfO₂ to HfO₂, which should shift nothing, yet its vacuum step lies 0.21 ± 0.05 V from that of the stack with no layer, for an unknown cause. So the zero of these shifts is unsure by about that much, and those from the blank were mostly more negative than the measured ones.", "threshold_shift_of_all_cells_V": {"mean": -0.239, "standard_error": 0.07, "cells": 127, "mean_from_the_stack_with_no_layer": -0.028}, "r2SCAN": {"vacuum_step_hafnia_less_silica_eV": -1.58, "slab_gap_eV": 4.205, "highest_filled_state_shares": {"O": 0.95, "Si": 0.03, "Hf": 0.0, "Sc": 0.0, "Nd": 0.02}, "lowest_empty_state_shares": {"O": 0.4, "Si": 0.0, "Hf": 0.6, "Sc": 0.0, "Nd": 0.0}, "threshold_shift_V": -0.5, "largest_force_left_eV_per_angstrom": 0.05, "dopants": {"Nd": {"effective_coordination_number": 4.23, "oxygen_bond_angstrom": 2.344, "share_of_its_oxygens_on_Si": 0.83, "share_of_its_oxygens_on_Hf": 0.25}, "Sc": {"effective_coordination_number": 3.77, "oxygen_bond_angstrom": 1.981, "share_of_its_oxygens_on_Si": 0.88, "share_of_its_oxygens_on_Hf": 0.38}}, "Si_O_Si_bridges": 41, "oxygens_on_one_Si": 14, "O_O_bonds": 0}, "structure_from_the_learned_potentials": {"cell_angstrom": [10.5, 10.5, 28.0], "elements": "O O O O O Si O Si O O O O Si O Si O Si O Si O O O O Si O Si Si Si O Si O O O Si O Si Si O Si Si O O Si O O Si O Si O O O O O O O Si Si O O O O Si O O O O O O Si O O Si O Hf O O O O Hf Hf O O Hf O O Hf O O Hf O Hf O O O O O Hf O Hf O O O O O O O Hf O O O Hf Hf Hf O O Hf O Hf Hf O O O Hf Hf Hf O O O O O O Hf Hf Hf O O Hf O O O O O O Hf Sc Nd Nd Sc O O O O O O", "tags": "0001011101010110011000000001011011100000001011011100110001011111101111011222212112112211212122221211222212212112211212122211112221121112111112121111111111", "positions_angstrom": [[1.98, 3.914, 8.066], [7.871, 2.614, 8.184], [5.545, 5.747, 6.688], [4.947, 7.885, 10.393], [4.013, 0.08, 6.108], [3.39, 2.502, 12.294], [2.904, 7.722, 12.242], [2.777, 6.398, 13.17], [9.98, 6.447, 5.306], [7.566, 8.993, 13.738], [4.756, 4.007, 8.455], [6.924, 0.906, 12.16], [0.583, 4.335, 8.795], [6.838, 9.752, 10.064], [3.982, 8.667, 11.477], [0.914, 9.46, 9.045], [7.845, 2.907, 6.569], [2.087, 3.245, 12.827], [2.061, 0.012, 9.697], [8.814, 4.104, 6.047], [8.344, 1.584, 5.733], [6.611, 7.559, 8.365], [1.002, 4.284, 5.652], [5.262, 9.753, 6.724], [1.362, 9.98, 6.531], [8.335, 0.04, 6.256], [10.143, 5.045, 6.146], [8.748, 9.068, 14.813], [5.351, 8.254, 6.1], [5.356, 4.57, 12.436], [10.151, 9.41, 13.96], [2.798, 0.661, 8.359], [9.301, 5.669, 11.98], [6.932, 0.82, 10.575], [8.304, 10.312, 15.825], [9.176, 7.733, 5.944], [5.084, 4.227, 6.886], [10.095, 8.07, 7.241], [2.203, 3.553, 6.478], [0.196, 9.522, 7.596], [6.27, 3.27, 6.318], [4.989, 9.603, 8.311], [3.241, 0.634, 14.505], [9.394, 0.018, 7.511], [8.528, 1.135, 10.152], [4.915, 3.229, 9.895], [2.123, 1.965, 6.173], [0.259, 6.126, 11.418], [4.846, 0.771, 15.067], [5.945, 1.929, 9.882], [6.756, 10.362, 6.595], [8.835, 9.25, 5.327], [0.152, 7.705, 11.187], [3.381, 1.006, 12.919], [10.26, 2.956, 8.968], [2.582, 0.539, 6.76], [6.294, 7.138, 6.817], [3.169, 9.693, 10.529], [7.734, 7.048, 6.137], [6.935, 4.738, 12.81], [8.328, 3.627, 10.738], [8.439, 4.314, 12.252], [9.278, 3.462, 13.34], [1.37, 5.733, 12.593], [1.106, 0.724, 10.776], [10.331, 5.324, 7.749], [3.586, 2.61, 10.651], [0.711, 5.18, 10.158], [8.776, 2.637, 9.532], [4.232, 5.642, 13.016], [3.7, 4.014, 6.069], [5.857, 8.666, 9.314], [0.041, 2.617, 16.881], [1.903, 7.356, 21.166], [5.401, 0.673, 22.694], [0.153, 0.986, 20.868], [5.4, 3.48, 22.632], [1.881, 4.94, 18.733], [8.904, 2.106, 21.161], [5.213, 1.262, 17.124], [0.256, 0.065, 17.029], [1.901, 0.673, 22.689], [3.662, 3.838, 18.595], [5.448, 4.913, 18.898], [5.404, 8.733, 22.64], [5.404, 7.357, 21.171], [3.535, 0.033, 17.178], [1.892, 10.182, 18.923], [3.654, 10.021, 22.266], [1.946, 7.604, 19.032], [0.155, 10.023, 22.264], [4.926, 9.3, 12.576], [3.652, 0.987, 20.874], [8.903, 5.92, 22.691], [5.398, 5.919, 22.694], [7.157, 8.765, 20.689], [1.903, 1.218, 17.336], [0.153, 6.239, 20.872], [9.005, 1.142, 17.224], [5.408, 7.664, 19.105], [1.901, 5.919, 22.687], [3.652, 6.24, 20.871], [1.899, 3.48, 22.627], [7.152, 6.241, 20.879], [0.161, 5.421, 16.867], [3.646, 3.509, 20.677], [0.15, 4.769, 22.256], [5.671, 10.158, 18.321], [0.152, 8.76, 20.686], [8.859, 4.888, 18.679], [0.107, 3.887, 18.508], [3.649, 4.77, 22.258], [5.402, 2.105, 21.165], [8.91, 2.374, 18.972], [7.076, 5.153, 16.937], [7.154, 10.023, 22.27], [5.393, 2.376, 18.982], [1.902, 2.105, 21.158], [7.203, 8.926, 18.621], [1.906, 8.731, 22.635], [8.902, 3.481, 22.63], [0.148, 3.511, 20.673], [2.053, 6.412, 17.295], [5.398, 6.362, 17.495], [0.27, 9.08, 18.512], [8.824, 10.156, 18.606], [7.151, 3.514, 20.679], [7.153, 0.99, 20.88], [8.904, 8.732, 22.643], [2.265, 6.663, 14.718], [5.369, 4.495, 10.811], [7.151, 4.77, 22.263], [7.154, 3.679, 18.51], [3.658, 9.067, 18.57], [9.031, 7.597, 18.819], [8.908, 0.674, 22.691], [8.741, 6.393, 17.14], [1.836, 2.433, 18.977], [3.777, 7.696, 17.131], [7.133, 2.154, 17.023], [3.667, 2.548, 17.094], [3.662, 8.763, 20.684], [0.92, 8.083, 16.848], [8.904, 7.359, 21.171], [6.132, 10.329, 13.582], [10.008, 9.791, 11.493], [0.732, 3.67, 14.445], [1.208, 8.488, 14.919], [9.141, 7.662, 15.572], [4.769, 3.148, 12.943], [3.736, 5.217, 17.008], [2.127, 1.604, 15.24], [2.682, 9.637, 14.642], [6.988, 7.673, 17.099]]}, "structure_after_r2SCAN": {"cell_angstrom": [10.5, 10.5, 28.0], "elements": "O O O O O Si O Si O O O O Si O Si O Si O Si O O O O Si O Si Si Si O Si O O O Si O Si Si O Si Si O O Si O O Si O Si O O O O O O O Si Si O O O O Si O O O O O O Si O O Si O Hf O O O O Hf Hf O O Hf O O Hf O O Hf O Hf O O O O O Hf O Hf O O O O O O O Hf O O O Hf Hf Hf O O Hf O Hf Hf O O O Hf Hf Hf O O O O O O Hf Hf Hf O O Hf O O O O O O Hf Sc Nd Nd Sc O O O O O O", "tags": "0001011101010110011000000001011011100000001011011100110001011111101111011222212112112211212122221211222212212112211212122211112221121112111112121111111111", "positions_angstrom": [[1.98, 3.914, 8.066], [7.871, 2.614, 8.184], [5.545, 5.747, 6.688], [4.941, 7.844, 10.354], [4.013, 0.08, 6.108], [3.416, 2.468, 12.123], [2.951, 7.742, 12.229], [2.954, 6.341, 13.042], [9.98, 6.447, 5.306], [8.1, 9.106, 13.145], [4.756, 4.007, 8.455], [6.87, 1.013, 12.034], [0.583, 4.335, 8.795], [6.857, 9.706, 10.049], [4.036, 8.674, 11.444], [0.914, 9.46, 9.045], [7.845, 2.907, 6.569], [2.075, 3.172, 12.554], [2.077, 0.012, 9.698], [8.814, 4.104, 6.047], [8.344, 1.584, 5.733], [6.611, 7.559, 8.365], [1.002, 4.284, 5.652], [5.262, 9.753, 6.724], [1.362, 9.98, 6.531], [8.335, 0.04, 6.256], [10.143, 5.045, 6.146], [9.13, 9.161, 14.388], [5.351, 8.254, 6.1], [5.474, 4.477, 12.364], [10.526, 9.679, 13.654], [2.798, 0.661, 8.359], [9.438, 5.503, 12.109], [6.937, 0.794, 10.466], [8.526, 10.284, 15.442], [9.176, 7.733, 5.944], [5.084, 4.227, 6.886], [10.095, 8.07, 7.241], [2.203, 3.553, 6.478], [0.196, 9.522, 7.596], [6.27, 3.27, 6.318], [4.989, 9.603, 8.311], [3.532, 0.589, 14.205], [9.394, 0.018, 7.511], [8.547, 1.08, 10.083], [4.995, 3.171, 9.816], [2.123, 1.965, 6.173], [0.316, 6.068, 11.451], [5.156, 0.746, 14.697], [5.952, 1.834, 9.701], [6.756, 10.362, 6.595], [8.835, 9.25, 5.327], [0.166, 7.637, 11.245], [3.515, 0.935, 12.623], [10.26, 2.956, 8.968], [2.582, 0.539, 6.76], [6.294, 7.138, 6.817], [3.2, 9.68, 10.502], [7.734, 7.048, 6.137], [7.021, 4.618, 12.845], [8.368, 3.56, 10.753], [8.516, 4.167, 12.286], [9.304, 3.236, 13.335], [1.505, 5.702, 12.572], [1.124, 0.733, 10.755], [10.331, 5.324, 7.749], [3.643, 2.605, 10.509], [0.735, 5.165, 10.159], [8.794, 2.607, 9.516], [4.413, 5.661, 12.826], [3.7, 4.014, 6.069], [5.85, 8.649, 9.298], [0.419, 2.608, 16.464], [2.36, 7.398, 20.696], [5.858, 0.715, 22.224], [0.61, 1.028, 20.398], [5.857, 3.522, 22.162], [2.305, 4.971, 18.2], [9.361, 2.148, 20.692], [5.643, 1.305, 16.701], [0.63, 0.071, 16.597], [2.358, 0.715, 22.219], [4.105, 3.887, 18.124], [5.912, 4.952, 18.42], [5.861, 8.775, 22.17], [5.861, 7.399, 20.701], [3.976, 0.089, 16.826], [2.298, 10.192, 18.482], [4.111, 10.064, 21.796], [2.429, 7.638, 18.564], [0.612, 10.066, 21.794], [5.066, 9.229, 12.52], [4.109, 1.03, 20.404], [9.36, 5.963, 22.222], [5.855, 5.962, 22.224], [7.614, 8.807, 20.219], [2.306, 1.21, 16.953], [0.61, 6.282, 20.402], [9.386, 1.145, 16.811], [5.876, 7.684, 18.624], [2.358, 5.962, 22.217], [4.109, 6.282, 20.402], [2.356, 3.522, 22.157], [7.609, 6.283, 20.409], [0.543, 5.358, 16.328], [4.103, 3.552, 20.207], [0.607, 4.811, 21.786], [6.141, 10.187, 17.854], [0.609, 8.802, 20.216], [9.305, 4.942, 18.231], [0.537, 3.92, 18.05], [4.106, 4.812, 21.788], [5.858, 2.148, 20.695], [9.344, 2.406, 18.52], [7.558, 5.172, 16.46], [7.611, 10.065, 21.8], [5.842, 2.421, 18.531], [2.358, 2.147, 20.688], [7.633, 8.937, 18.139], [2.363, 8.773, 22.165], [9.358, 3.524, 22.16], [0.605, 3.553, 20.203], [2.513, 6.444, 16.772], [5.86, 6.382, 17.003], [0.676, 9.1, 18.074], [9.234, 10.188, 18.196], [7.608, 3.556, 20.209], [7.61, 1.033, 20.41], [9.361, 8.774, 22.174], [2.577, 6.625, 14.602], [5.578, 4.358, 10.756], [7.608, 4.813, 21.793], [7.6, 3.724, 18.041], [4.089, 9.067, 18.119], [9.464, 7.622, 18.348], [9.364, 0.716, 22.221], [9.203, 6.415, 16.664], [2.263, 2.482, 18.537], [4.238, 7.726, 16.66], [7.561, 2.199, 16.576], [4.097, 2.578, 16.665], [4.118, 8.806, 20.214], [1.243, 8.044, 16.448], [9.361, 7.401, 20.702], [6.431, 10.226, 13.376], [9.983, 9.759, 11.334], [0.819, 3.6, 14.242], [1.447, 8.493, 14.511], [9.598, 7.734, 15.046], [4.734, 3.139, 12.875], [4.216, 5.24, 16.54], [2.479, 1.619, 14.929], [2.966, 9.615, 14.475], [7.451, 7.692, 16.592]]}, "notes_on_the_results": {"known_limit": "Where our DFT code holds a lanthanide's 4f shell in the core, it uses pslibrary's PAW files with an added f projector. That projector was set by agreement with VASP, so a repeat in VASP isn't wholly independent. "}, "run_times": ["melt and quench of 2 cells with the learned potential PET-MAD, 64 runs (154 atoms): 2,997 to 4,966 s each on 4 vCPUs (AMD EPYC, Intel Xeon).", "r²SCAN relaxation in our DFT code, 128 runs (154 atoms): 98 to 805 s each on 16 vCPUs (AMD EPYC, Intel Xeon).", "HSE06 single point in our DFT code, 4 runs (154 atoms): 372 to 585 s each on 16 vCPUs (AMD EPYC)."]}